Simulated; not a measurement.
{"formula": "C4H12F10N2Th2", "space_group": "P2_1/c", "property": "Bader charges", "method": {"name": "r²SCAN+rVV10, with Bader's analysis of the density", "program": "our DFT code", "known_error": "In our tests on over 100 crystals, our DFT code's and VASP's mean charges of an element differed by 0.01 e in the median, and by about 0.3 e at most, in perchlorates, where our DFT code's match a calculation with all the electrons."}, "notes": ["Sites are numbered by element in the order of the structure's list, and are given only where an element's atoms differ by 0.05 e or more.", "A Bader charge is not an oxidation state: in a salt it's usually smaller, and in an alloy it also counts how the atoms share the space.", "Our own script averages the atoms' charges, and gives any maximum of the density on a bond between two like atoms of a non-metal or metalloid to those atoms.", "The values leave out spin–orbit coupling.", "The remaining notes are on the crystal's structure and ground state.", "The gap in r²SCAN+rVV10 is typically 20 to 30% too narrow, by our tests.", "With spin–orbit coupling a gap in r²SCAN+rVV10 is usually too narrow, so it needn't be nearer the real one than the gap without."], "caution": "The crystal's structure or ground state is in some doubt; see the notes after the results.", "structure": {"cell": {"a": 8.835, "b": 7.208, "c": 8.928, "beta": 104.89}, "sites": [["N", "4e", 0.0822, 0.1627, 0.071], ["H", "4e", 0.0061, 0.7389, 0.9657], ["H", "4e", -0.0023, 0.0869, 0.2639], ["H", "4e", 0.1295, 0.5727, 0.7124], ["H", "4e", 0.149, 0.1921, 0.864], ["H", "4e", 0.184, 0.2274, 0.133], ["H", "4e", 0.2117, 0.513, 0.4636], ["Th", "4e", 0.4289, 0.6466, 0.1544], ["C", "4e", 0.0303, 0.0188, 0.1677], ["C", "4e", 0.1126, 0.0801, 0.9281], ["F", "4e", 0.1631, 0.6443, 0.0816], ["F", "4e", 0.3492, 0.1539, 0.7377], ["F", "4e", 0.3624, 0.0777, 0.4555], ["F", "4e", 0.3753, 0.5342, 0.676], ["F", "4e", 0.388, 0.7038, 0.4031]], "relaxed_in": "r²SCAN+rVV10", "starting_structure": "a measured one from the Crystallography Open Database"}, "values": {"mean_charges_e": {"N": -1.13, "H": 0.25, "Th": 3.06, "C": 0.27, "F": -0.79}, "charges_of_unlike_sites_e": {"H1": 0.52, "H2": 0.09, "H3": 0.11, "H4": 0.09, "H5": 0.52, "H6": 0.14}, "mean_basin_volumes_Å3": {"N": 10.7, "H": 4.0, "Th": 16.0, "C": 7.9, "F": 14.2}}, "ground_state": {"method": "r²SCAN+rVV10", "program": "our DFT code", "energy_above_hull_meV_per_atom": 47, "magnetic_order": "none"}, "notes_on_the_results": {"notes": ["The remaining notes are on the crystal's structure and ground state.", "The ground state's band edges weren't searched for again with spin–orbit coupling, so its gap with that may be too wide."]}, "run_times": {"this_property": ["Our DFT code, r²SCAN+rVV10 single point with Bader charges (60 atoms, 80 k-points): 32 s on 16 vCPUs (AMD EPYC)."]}}